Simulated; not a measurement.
{"formula": "YbCuGe", "space_group": "P6_3/mmc", "property": "magnetic moments under pressure", "method": {"name": "r²SCAN, from cells of slightly less and more volume with the shape and atoms relaxed, at 0 K", "program": "dft", "known_error": "In our tests of r²SCAN on three strongly magnetic metals, the net moment's fall with pressure was within 12% of the measured one in two of them, but three times too small in YFe₂, and in 29 crystals whose d ln m/d ln V was 1 or more, another meta-GGA found no magnetic order in half, and typically differed by a factor of two in the rest."}, "notes": ["The values leave out spin–orbit coupling.", "The remaining notes are on the crystal's structure and ground state.", "r²SCAN binds trivalent Yb too weakly, by about 0.6 eV for each Yb atom beyond its usual error, and divalent YbCl₂ by 0.4, in our tests against measurement. It also puts Yb's filled 4f levels too high, which narrows the gap of a compound of divalent Yb or closes it."], "caution": "The crystal's structure or ground state is in some doubt; see the notes after the results.", "structure": {"cell": {"a": 4.167, "c": 7.629}, "sites": [["Yb", "2a", 0, 0, 0], ["Cu", "2c", "1/3", "2/3", 0.25], ["Ge", "2d", "1/3", "2/3", 0.75]], "relaxed_in": "r²SCAN", "starting_structure": "a calculated one from the Materials Project"}, "values": {"log_moment_slope_with_log_volume": -0.98, "hydrostatic_bulk_modulus_GPa": 60.1}, "ground_state": {"method": "r²SCAN", "program": "dft", "energy_above_hull_meV_per_atom": 16, "magnetic_order": "antiferromagnetic", "kind_of_order_is_decided_in_this_method": false}, "notes_on_the_results": {"notes": ["With 2% less and more volume (steps of 0.02 in ln V), and the shape and atoms relaxed, in the same magnetic order, the pressure changes by +1.20 and −1.21 GPa, which is a bulk modulus of 60.1 GPa. Each 1% of volume changes a by 0.01% and c by 0.98%.", "The integral of the spin density's size, which is 0.13 μB per atom, changes by +1.65% when squeezed and by −2.28% when stretched, so d ln m/d ln V is −0.98.", "The remaining notes are on the crystal's structure and ground state.", "The crystal lies 16 meV per atom above another structure of this formula, one from Alexandria in space group Pnma.", "The magnetic order is undecided, since the lowest states are too close to rank with confidence. DFT often gives a metal weak moments that the real one lacks, so this one's may not be real.", "Spin–orbit coupling takes the ground state's density of states at the Fermi level from 1.58 to 2.43 per eV per atom. So large a change may come from a sharp peak, and is then unreliable.", "Spin–orbit coupling takes the ground state's largest spin moment from 0.37 to 0.23 μB."]}, "run_times": {"this_property": ["r²SCAN relaxation in a fixed cell, 8 runs (12 atoms, 400 k-points, spin-polarised): from 94 s (1 step) to 3.8 min (4 steps) on 16 vCPUs (AMD EPYC), summing to 18 min."]}}